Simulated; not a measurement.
{"formula": "Y2Pd5Zn2In", "space_group": "P4/mbm", "property": "electric field gradients and quadrupole couplings", "method": {"name": "r²SCAN", "program": "our DFT code", "known_error": "In our tests on 74 crystals, 83 quadrupole couplings of various elements lay typically 10% from the measured ones, and within 25% four times in five, though small ones can be far off."}, "notes": ["The gradients are for atoms at rest. Vzz is the tensor's principal value of largest size. A coupling is the size of eQVzz/h, for the isotope's tabulated quadrupole moment Q (Stone, IAEA, INDC(NDS)-0833, 2021). A site's number counts its element's sites in the structure's order.", "Spin–orbit coupling is left out, which can move the gradients at and beside In. In our tests it moved some heavy elements' by next to nothing, and Bi's in Bi₂Se₃ by over half."], "caution": "Some of these results are doubtful; see the notes after them.", "values": {"sites": {"Y": {"Vzz_1e21_V_per_m2": -3.61, "asymmetry": 0.95}, "Pd1": {"Vzz_1e21_V_per_m2": 8.18, "asymmetry": 0.79, "isotope": "105Pd", "quadrupole_coupling_size_MHz": 130, "highest_NQR_line_MHz": 35.8}, "Pd2": {"Vzz_1e21_V_per_m2": -5.25, "asymmetry": 0.45, "isotope": "105Pd", "quadrupole_coupling_size_MHz": 83.7, "highest_NQR_line_MHz": 24.2}, "Zn": {"Vzz_1e21_V_per_m2": -4.65, "asymmetry": 0.0, "isotope": "67Zn", "quadrupole_coupling_size_MHz": 13.7, "highest_NQR_line_MHz": 4.12}, "In": {"Vzz_1e21_V_per_m2": 3.36, "asymmetry": 0.0, "Vzz_axis": "along c", "isotope": "115In", "quadrupole_coupling_size_MHz": 62.7, "highest_NQR_line_MHz": 10.4}}}, "structure": {"cell": {"a": 9.701, "c": 3.768}, "sites": [["Y", "4g", 0.1765, 0.6765, 0], ["Pd", "2c", 0, 0.5, 0.5], ["Pd", "8j", 0.0674, 0.2089, 0.5], ["Zn", "4g", 0.3798, 0.8798, 0], ["In", "2a", 0, 0, 0]], "relaxed_in": "r²SCAN", "starting_structure": "a calculated one from the Alexandria database"}, "ground_state": {"method": "r²SCAN", "program": "our DFT code", "energy_above_hull_meV_per_atom": 49, "magnetic_order": "none"}, "notes_on_the_results": {"notes": ["By Löwdin's projections, In's p orbital along the axis of Vzz holds 0.72 electrons, and the two across it 0.90 each on average. These counts move charge from anions to cations, so they compare only between sites with like neighbours, and to about 0.03 electron. In our tests an imbalance of under 0.2 electron followed the gradient poorly.", "The gradient at Pd1 and Pd2 is what is left of large parts that cancel. In our repeats of gradients over 0.3 × 10²¹ V/m² that passed our other checks, our DFT code's and VASP's sizes differed by over a quarter at 3 of 36 sites of Pd and 12 of 55 of Pt.", "At Y, Pd1, Pd2 and Zn, a coarser mesh of k-points may change the gradient by up to a quarter, or by 0.04 × 10²¹ V/m² where it is small.", "Where the asymmetry is near 1, Vzz's sign and axis say little."]}, "run_times": {"this_property": ["Our DFT code, r²SCAN single point with electric field gradients, 2 runs (20 atoms): 32 s (252 k-points) and 36 s (550 k-points) on 16 vCPUs (Intel Xeon).", "Our DFT code, r²SCAN single point (20 atoms, 252 k-points): 32 s on 16 vCPUs (Intel Xeon).", "Together these used 27 vCPU-minutes."]}}